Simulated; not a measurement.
{"formula": "NdYbS3", "space_group": "Cmcm", "property": "relaxed structure and formation energy", "method": {"name": "r²SCAN", "program": "our DFT code", "known_error": "On compounds of trivalent lanthanides with 4f in the core in our tests, it missed measured volumes by 1.5% and five formation enthalpies by 0.1 eV per atom on average."}, "notes": ["The values with spin–orbit coupling rest on a further run, with no atom moved and the spins started along c. All the others leave it out. The coupling's change in the states at the Fermi level is from a coarse mesh of k-points, which in our tests left it up to 0.06 per eV per atom off.", "The hull is built from a list of measured and predicted phases of these elements, in the same method. Most of those were relaxed by a learned potential and then loosely by DFT, which in a few left the potential's cell as it was.", "A label such as S1 counts that element's sites, in the structure's order.", "The formation energy is relative to double hcp Nd, fcc Yb and orthorhombic S₈.", "Nd is calculated as trivalent, with its 4f electrons held in the core, so their moment and levels are left out. Its PAW file is pslibrary's, regenerated with an added f projector that was set by agreement with VASP.", "Its values with spin–orbit coupling are our DFT code's without it, plus the changes that VASP finds in r²SCAN, since our DFT code can't add it with our PAW files that hold 4f electrons in the core.", "r²SCAN can give a metal moments that are too large, or that the real one lacks, and can choose the wrong order."], "caution": "Some of these results are doubtful; see the notes after them.", "structure": {"cell": {"a": 3.894, "b": 12.595, "c": 9.509}, "sites": [["Nd", "4c", 0, 0.2526, 0.25], ["Yb", "4a", 0, 0, 0], ["S", "4c", 0, 0.9128, 0.25], ["S", "8f", 0, 0.3569, 0.5654]], "relaxed_in": "r²SCAN", "before_relaxation": {"source": "a calculated one from the Materials Project", "space_group": "Cmcm", "cell": {"a": 3.976, "b": 13.832, "c": 8.903}, "sites": [["Nd", "4c", 0, 0.2532, 0.25], ["Yb", "4a", 0, 0, 0], ["S", "4c", 0, 0.8923, 0.25], ["S", "8f", 0, 0.3606, 0.5855]]}}, "values": {"formation_energy_eV_per_atom": -2.226, "energy_above_hull_meV_per_atom": 19, "band_gap_eV": 0.0, "states_at_fermi_level_per_eV_per_atom": 0.16, "unenhanced_sommerfeld_coefficient_mJ_per_K2_per_mol_of_atoms": 0.37, "density_g_per_cm3": 5.89, "volume_Å3_per_atom": 23.32, "magnetic_order_without_the_4f_moments_of_Nd": "antiferromagnetic", "kind_of_order_is_decided_in_this_method": true, "net_moment_without_the_4f_moments_of_Nd_μB_per_formula_unit": 0.0, "formation_energy_with_spin_orbit_eV_per_atom": -2.231, "band_gap_with_spin_orbit_eV": 0.0, "states_at_fermi_level_with_spin_orbit_per_eV_per_atom": 0.24, "dimensions_of_bonding": 3, "is_polar": false, "nearest_neighbours_Å": {"Yb–S": 2.62, "Nd–S": 2.8}, "neighbours": {"Nd": "8 S (2 at 2.80, 4 at 2.96 and 2 at 3.27 Å)", "Yb": "6 S (2 at 2.62 and 4 at 2.72 Å) [YbS₆ octahedron, angles 86 to 94°]", "S1": "2 Yb at 2.62 Å and 2 Nd at 2.80 Å", "S2": "2 Yb at 2.72 Å and 3 Nd (2 at 2.96 and 1 at 3.27 Å)"}, "shortest_distances_of_other_pairs_Å": {"Nd–Nd": 3.89, "Yb–Yb": 3.89, "Nd–Yb": 3.97}, "lowest_mixture_of_other_formulas": [{"formula": "Yb8S11", "space_group": "Cmcm", "share_of_atoms": 0.475, "formation_energy_eV_per_atom": -2.197, "structure_is_by_analogy": true}, {"formula": "Nd2S3", "space_group": "Pnma", "share_of_atoms": 0.344, "formation_energy_eV_per_atom": -2.39, "structure_is_from": "the Materials Project"}, {"formula": "Nd10S19", "space_group": "P4_2/n", "share_of_atoms": 0.181, "formation_energy_eV_per_atom": -2.095, "structure_is_from": "the Materials Project"}], "energy_above_that_mixture_meV_per_atom": 19}, "notes_on_the_results": {"notes": ["Two compounds that might be among its lowest competing phases, NdYb₃S₆ (from the Materials Project, space group P2_1/m, with 20 atoms in its primitive cell) and Nd₄Yb₁₁S₂₂ (structure by analogy, space group C2/m, with 37 atoms in its primitive cell), went uncalculated, so the energy above the hull may be too low.", "One structure of this formula that might lie lower, NdYbS₃ (structure by analogy, space group P2_1/m, with 40 atoms in its primitive cell), went uncalculated, so the energy above the hull may be too low.", "DFT reaches this structure both by itself and after a learned potential has taken the relaxation's first steps. No distortion of lower symmetry was looked for, except any that an order of spins or orbitals brings, so the crystal may be unstable against one.", "The states at the Fermi level are averaged over about 0.1 eV. Its bands overlap so little that this average may be what gives it most of them, so they and the Sommerfeld coefficient are only rough.", "No other structure of this formula was found to lie lower.", "The relaxed crystal is itself among the listed phases, one from the Materials Project, and the Materials Project or the COD lists a sample in its space group.", "Holding 4f in the core leaves false steps in formation energy from one lanthanide to the next. The energy above the hull mostly cancels these steps. r²SCAN binds trivalent Yb too weakly, by about 0.6 eV for each Yb atom beyond its usual error, and divalent YbCl₂ by 0.4, in our tests against measurement. It also puts Yb's filled 4f levels too high, which narrows the gap of a compound of divalent Yb or closes it. A frozen 4f shell overstates the lanthanides' contraction. In our r²SCAN tests against measured cells, insulators' volumes were typically 2% too large with Pr or Nd and 1 to 2% too small with Dy to Tm, against 0.5% too large with Y, La or Lu.", "Any gap is under 0.05 eV, as the valence and conduction bands touch or nearly do. They are at most 0.02 eV apart.", "In VASP's r²SCAN it has no gap with spin–orbit coupling, as the valence and conduction bands touch.", "With an open 4f shell on Yb, the crystal may really have a gap: in our tests r²SCAN left none in NaYbS₂, to which HSE06 gave 2.2 eV."]}, "run_times": {"relaxation_and_ground_state": ["Our DFT code, r²SCAN single point, 8 runs (10 atoms): from 14 s (144 k-points, light settings) to 92 s (160 k-points, spin-polarised, light settings) on 4 vCPUs (AMD EPYC), summing to 9.6 min.", "Our DFT code, r²SCAN single point, 15 runs (spin-polarised): from 36 s (10 atoms, 144 k-points, light settings) to 6.2 min (20 atoms, 72 k-points, light settings) on 16 vCPUs (AMD EPYC), summing to 24 min.", "Our DFT code, r²SCAN single point (20 atoms, 320 k-points, spin-polarised): 12 min on 32 vCPUs (AMD EPYC).", "Our DFT code, r²SCAN relaxation, 3 runs (10 atoms, spin-polarised): from 66 s (80 k-points, 5 steps) to 2.4 min (160 k-points, 6 steps) on 16 vCPUs (AMD EPYC), summing to 4.7 min.", "Our DFT code, r²SCAN single point, with its SCF unconverged (20 atoms, 320 k-points, spin-polarised): 20 min on 16 vCPUs (AMD EPYC).", "Our DFT code, r²SCAN single point with band energies, with its SCF unconverged, 2 runs (20 atoms, 320 k-points, spin-polarised): 18 min (bands at 10 k-points) and 19 min (bands at 154 k-points) on 16 vCPUs (AMD EPYC).", "Our DFT code, r²SCAN single point with band energies, 2 runs (20 atoms, 320 k-points, spin-polarised): 7.1 min (bands at 10 k-points) and 12 min (bands at 154 k-points) on 32 vCPUs (AMD EPYC)."]}}